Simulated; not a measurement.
{"formula": "Ti2Zn", "space_group": "I4/mmm", "property": "optical response and colour of a metal", "method": {"name": "r²SCAN", "program": "dft", "known_error": "In our tests on 21 metals, its reflectance near 633 nm missed the measured one by 4 percentage points in the median, but by 19 to 28 in copper, TiN and AuAl₂, and in an earlier test by 38 in VN."}, "notes": ["The spectrum is that of independent particles, without local fields or spin–orbit coupling. The free electrons' damping isn't calculated, but taken as 0.1 eV. The transitions between bands are smeared by 0.1 eV, and their lifetimes, which would smooth peaks and dips, are left out.", "A reflectance is a flat surface's at normal incidence, and the colour is that of its mirror reflection in daylight. They and ε are means over polarisations. The film is free-standing and has that mean ε, and the sunlight is AM1.5G. The sphere is far smaller than the wavelength, and a value for a range is a mean over photon energy.", "The lowest plasmon is taken as the first energy at which ε₁ rises through zero with an ε₂ under 2, or under 5 if that zero is sharp. The strongest peak of energy loss can lie far higher. Over 8 eV ε₁ often grazes zero, so the plasmon can be many eV wide, and another zero could have counted. Its energy hasn't been tested against measurement."], "structure": {"cell": {"a": 3.023, "c": 10.553}, "sites": [["Ti", "4e", 0, 0, 0.3364], ["Zn", "2a", 0, 0, 0]], "relaxed_in": "r²SCAN", "starting_structure": "a calculated one from the Materials Project"}, "values": {"unscreened_plasma_energy_of_free_electrons_eV": 3.85, "least_unscreened_plasma_energy_over_polarisations_eV": 3.46, "polarisation_of_plasmon_and_onset": "across c", "lowest_plasmon_eV": 15.86, "interband_onset_eV": null, "reflectance_percent": {"450 nm": 52, "550 nm": 58, "633 nm": 61, "650 nm": 60}, "permittivity_at_633_nm": {"ε1": 0.29, "ε2": 33}, "interband_ε2": {"0.5 eV": 12, "0.75 eV": 14, "1 eV": 29, "1.25 eV": 29, "1.5 eV": 30, "2 eV": 32, "3 eV": 12, "5 eV": 5.2}, "colour_CIELAB": {"L*": 81, "a*": 0, "b*": 6, "C*": 6}, "sunlight_absorbed_by_an_opaque_piece_percent": 44, "daylight_through_a_10_nm_film_percent": 19, "width_of_hyperbolic_range_eV": 0.0, "absorption_of_a_small_sphere_in_water_um2_per_um3": {"400 to 700 nm": 15, "700 to 1350 nm": 3.7}, "mean_interband_ε2_from_800_to_2500_nm": 24}, "ground_state": {"method": "r²SCAN", "program": "dft", "energy_above_hull_meV_per_atom": 0, "magnetic_order": "none"}, "notes_on_the_results": {"notes": ["The free electrons' plasma energy is 3.85 eV (4.0 across c and 3.5 along c). The plasmon is given for light polarised across c, where the crystal conducts best. That polarisation's ε₁ first rises through zero at 0.68 eV, but with an ε₂ of 15 that is too damped to count as a plasmon. The lowest zero that is sharp, or has little loss, is the plasmon at 15.86 eV. By axis, the lowest plasmons are: none under 8 eV (a zero at 0.68 eV is too damped) across c and 6.80 eV (a zero at 0.56 eV is too damped) along c.", "Up to 8 eV, the mean ε₂ of the transitions between bands has local peaks of 33 at 1.9 eV, 16 at 3.5 eV, 9.4 at 6.4 eV and 6.9 at 7.4 eV. For light polarised across c, the ε₂ of the transitions between bands is already over 1 at 0.3 eV, the lowest energy that is looked at, so no onset is given. A clear window, in which it stays under 1 just above the plasmon, is looked for only where the plasmon lies under 5 eV.", "At 633 nm, by axis, ε is 0.69 + 37i across c and −0.50 + 24i along c. Depending on the polarisation, it reflects 63% across c and 57% along c, a contrast of 6 points.", "Between 0.5 and 5 eV, a small sphere of it in water absorbs with its most prominent peak at 3.04 eV, where its cross-section for each volume is 25 μm² per μm³ and ε is 0.07 + 12i for the polarisation that absorbs most. By 5 eV that cross-section has risen further, to 94. The sphere's plasmon needs ε₁ near −3.5 and a small ε₂.", "From 5.27 eV to 6.01 eV, ε₁ is negative for one polarisation and positive for another, and that is the widest of several such stretches. But to count as hyperbolic it has to be larger in size than ε₂ in both, and no such range is 0.05 eV wide. Within that stretch it comes nearest at 5.48 eV, where ε is 1.5 + 4.6i across c and −1.5 + 4.6i along c."]}, "run_times": {"this_property": ["r²SCAN single point with independent-particle optics (3 atoms, 1,200 k-points, 26 empty bands): 5.3 min on 4 vCPUs (Intel Xeon)."]}}